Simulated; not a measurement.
{"material": "Li2PtGa", "structure_type": "space group F-43m", "space_group": "F-43m (216)", "method": "Plane-wave PAW DFT, on a perfect, fully ordered crystal. r²SCAN, PBEsol and RPBE each relaxed it at 0 K within its space group, and searched its primitive cell for a lower electronic or magnetic state. Each keeps its own lattice. The main method is r²SCAN, whose lattice and moments any further method takes, with no such search. Spin–orbit coupling is left out unless it's named. Each film or square line is a flawless single crystal at 295 K, with the bulk's bands, and with walls that are assumed to scatter every electron diffusely. Grain boundaries, liners, surface states and confinement are left out, so the narrowest widths only show that model's limit. It's solved in the relaxation-time approximation, in which each state takes the transport time of the nearest patch of the Fermi surface in the bulk's full Boltzmann solution for scattering by phonons. A mean is over 192 evenly spread orientations, as for long grains in series.", "lab_check": "This model passed its lab check on elemental metals' films. With diffuse faces the main method differed from 16 measured rises in resistivity of thin single-crystal films, of 6 elemental metals and nearly all from one laboratory, by 39% on average (12 too low), where our limit for passing is 50%, and gave about half of the one magnet's. It differed from 12 less certain values by a factor of 1.5 on average. An earlier study of this model missed a stricter limit on more films. Lines are unchecked. No compound has a firm check.", "conventional_cell_by_method": {"r²SCAN": {"a_A": 6.0133}, "PBEsol": {"a_A": 5.9886}, "RPBE": {"a_A": 6.1318}}, "primitive_cell_in_r²SCAN": {"vectors_A": [[0.0, 3.0067, 3.0067], [3.0067, 0.0, 3.0067], [3.0067, 3.0067, 0.0]], "fractional_sites": [["Li", 0.0, 0.0, 0.0], ["Li", 0.25, 0.25, 0.25], ["Pt", 0.5, 0.5, 0.5], ["Ga", 0.75, 0.75, 0.75]]}, "largest_difference_from_a_fuller_solution_on_the_Cartesian_axes_at_5_to_20_nm_percent": {"r²SCAN": 0.1, "PBEsol": 0.2, "RPBE": 0.2, "r²SCAN with spin–orbit coupling": 0.2}, "widths_nm": [2, 3, 4, 5, 7, 10, 15, 20, 30, 50], "mean_resistivity_uohm_cm": {"r²SCAN": {"bulk": 8.53, "film": [27.0, 21.5, 18.5, 16.7, 14.4, 12.7, 11.3, 10.5, 9.82, 9.27], "line": [49.7, 36.2, 29.4, 25.2, 20.4, 16.8, 13.9, 12.5, 11.1, 10.0]}, "PBEsol": {"bulk": 8.26, "film": [26.5, 21.0, 18.1, 16.3, 14.1, 12.4, 11.0, 10.2, 9.54, 8.99], "line": [49.0, 35.6, 28.9, 24.8, 20.0, 16.4, 13.6, 12.2, 10.8, 9.72]}, "RPBE": {"bulk": 9.73, "film": [29.3, 23.4, 20.2, 18.3, 15.9, 14.0, 12.6, 11.8, 11.1, 10.5], "line": [52.8, 38.7, 31.5, 27.1, 22.1, 18.3, 15.3, 13.8, 12.4, 11.3]}, "r²SCAN with spin–orbit coupling": {"bulk": 9.02, "film": [28.2, 22.4, 19.4, 17.4, 15.1, 13.3, 11.8, 11.1, 10.3, 9.78], "line": [51.8, 37.7, 30.6, 26.3, 21.3, 17.5, 14.6, 13.1, 11.7, 10.5]}}, "least_and_most_of_the_orientations_tried_in_r²SCAN_uohm_cm": {"film": {"5 nm": [14.0, 18.6], "10 nm": [11.4, 13.7], "20 nm": [9.92, 11.0]}, "line": {"5 nm": [21.5, 29.7], "10 nm": [15.2, 18.8], "20 nm": [11.8, 13.4]}}, "by_top_face_in_r²SCAN_uohm_cm": {"(001), with the current along [110]": {"film": {"5 nm": 18.6, "10 nm": 13.7, "20 nm": 11.0}, "line": {"5 nm": 24.6, "10 nm": 16.5, "20 nm": 12.4}}, "(001), with the current at right angles to [110]": {"film": {"5 nm": 18.6, "10 nm": 13.7, "20 nm": 11.0}, "line": {"5 nm": 24.6, "10 nm": 16.5, "20 nm": 12.4}}, "(110), with the current along [1-10]": {"film": {"5 nm": 14.0, "10 nm": 11.4, "20 nm": 9.92}, "line": {"5 nm": 24.6, "10 nm": 16.5, "20 nm": 12.4}}, "(110), with the current at right angles to [1-10]": {"film": {"5 nm": 17.6, "10 nm": 13.2, "20 nm": 10.8}, "line": {"5 nm": 29.7, "10 nm": 18.8, "20 nm": 13.4}}, "(111), with the current along [10-1]": {"film": {"5 nm": 16.0, "10 nm": 12.3, "20 nm": 10.4}, "line": {"5 nm": 24.7, "10 nm": 16.6, "20 nm": 12.4}}, "(111), with the current at right angles to [10-1]": {"film": {"5 nm": 16.0, "10 nm": 12.3, "20 nm": 10.4}, "line": {"5 nm": 24.9, "10 nm": 16.5, "20 nm": 12.3}}}, "mean_resistivity_of_a_10_nm_line": {"range_across_methods_as_percent_of_their_mean": 11.0, "over_copper's_in_the_same_functional": {"r²SCAN": 2.06, "PBEsol": 2.04, "RPBE": 2.11, "r²SCAN with spin–orbit coupling": 2.16}}, "mean_resistivity_of_a_5_nm_line": {"range_across_methods_as_percent_of_their_mean": 9.2, "over_copper's_in_the_same_functional": {"r²SCAN": 1.74, "PBEsol": 1.72, "RPBE": 1.76, "r²SCAN with spin–orbit coupling": 1.81}}, "run_times": ["r²SCAN relaxation of the crystal, with a search for lower electronic states, in the DFT code (4 atoms): 26 s on 32 vCPUs (AMD EPYC).", "PBEsol relaxation of the crystal, with a search for lower electronic states, in the DFT code (4 atoms): 17 s on 32 vCPUs (AMD EPYC).", "RPBE relaxation of the crystal, with a search for lower electronic states, in the DFT code (4 atoms): 28 s on 32 vCPUs (AMD EPYC 9755).", "r²SCAN phonons and phonon-limited resistivity, in the DFT code (4 atoms): 570 s on 32 vCPUs (Intel Xeon).", "PBEsol phonons and phonon-limited resistivity, in the DFT code (4 atoms): 137 s on 32 vCPUs (AMD EPYC).", "RPBE phonons and phonon-limited resistivity, in the DFT code (4 atoms): 372 s on 32 vCPUs (Intel Xeon).", "r²SCAN with spin–orbit coupling phonons and phonon-limited resistivity, in the DFT code (4 atoms): 1,911 s on 32 vCPUs (Intel Xeon)."]}